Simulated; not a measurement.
{"formula": "TlGaZrCl6", "space_group": "P-31c", "property": "spin–orbit splittings at the band edges", "method": {"name": "r²SCAN with spin–orbit coupling", "program": "dft", "known_error": "In our tests on 11 semiconductors with no atom heavier than tellurium, r²SCAN's split-off energies were typically 5% under the measured ones (in Carrier and Wei, arXiv:cond-mat/0403409), while its gaps are usually too narrow, and its spin splittings have had only one test against measurement (Sakano et al., arXiv:1205.3005)."}, "notes": ["The bands, and so the gap, were made self-consistent with spin–orbit coupling, with no atom moved.", "The crystal has an inversion, which with time reversal keeps every level twofold, so no band's spins are split.", "Coordinates of k are in the reciprocal axes of the conventional cell.", "The remaining notes are on the crystal's structure and ground state.", "The gap of a halide in r²SCAN+rVV10 is typically 25 to 35% too narrow, by our tests."], "structure": {"cell": {"a": 7.255, "c": 12.076}, "sites": [["Tl", "2b", 0, 0, 0], ["Ga", "2c", "1/3", "2/3", 0.25], ["Zr", "2d", "2/3", "1/3", 0.25], ["Cl", "12i", 0.0469, 0.3944, 0.6322]], "relaxed_in": "r²SCAN+rVV10", "starting_structure": "a calculated one from the Alexandria database"}, "values": {"r²SCAN_gap_without_the_coupling_eV": 2.76, "r²SCAN_gap_with_the_coupling_eV": 2.72, "valence_top_at": "Γ", "conduction_bottom_at": "near k = (0.67, −0.33, 0.17)", "valence_spin_splitting_meV": 0, "valence_spin_splitting_coefficient_α_eV_Å": 0, "conduction_spin_splitting_meV": 0, "conduction_spin_splitting_coefficient_α_eV_Å": 0}, "ground_state": {"method": "r²SCAN+rVV10", "program": "dft", "energy_above_hull_meV_per_atom": 69, "magnetic_order": "none"}, "notes_on_the_results": {"notes": ["Without the coupling, neither edge is a threefold level that lies clear of the other bands, so no split-off energy is given."]}, "run_times": {"this_property": ["r²SCAN single point, 2 runs (18 atoms): 13 s (32 k-points) and 15 s (75 k-points) on 4 vCPUs (Intel Xeon).", "r²SCAN single point with band energies, 2 runs (18 atoms, 32 k-points): 7 s (bands at 25 k-points) and 11 s (bands at 28 k-points) on 16 vCPUs (Intel Xeon).", "r²SCAN+SOC single point with band energies (18 atoms, 32 k-points, with a search for the band edges over many further k-points): 20 s on 16 vCPUs (Intel Xeon).", "Together these used 12 vCPU-minutes."]}}